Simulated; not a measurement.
{"formula": "NaMnInF6", "space_group": "P4_2nm", "property": "altermagnetism and spin splitting", "method": {"name": "r²SCAN+U (U = 1.7 eV on Mn)", "program": "dft", "known_error": "Its classing of a given order agreed with a second analysis for all 137 antiferromagnets in our tests, so it is as sure as the calculated order and structure."}, "notes": ["These values belong to the calculated collinear order, which may well not be the real one, and another order would have others.", "In the calculated order, spins are opposed in half of the Mn–Mn pairs at 4.98 Å and in half at 6.12 Å. The real crystal's pattern can be another.", "The remaining notes are on the crystal's structure and ground state.", "In our tests on five chlorides and bromides, the gap in r²SCAN with a U was up to 1.5 eV too narrow. We have tested no fluoride, whose gap may be several eV too narrow.", "r²SCAN+U can choose the wrong magnetic order, or give one to a crystal that really has none."], "caution": "The crystal's structure or ground state is in some doubt; see the notes after the results.", "values": {"is_altermagnet": false, "largest_spin_moment_within_a_sphere_μB": 4.27, "best_other_order_less_best_altermagnet_meV_per_magnetic_atom": -0.5}, "structure": {"cell": {"a": 4.98, "c": 10.022}, "sites": [["Na", "2a", 0, 0, 0], ["Mn", "2a", 0, 0, 0.3319], ["In", "2a", 0, 0, 0.6665], ["F", "4c", 0.1844, 0.1844, 0.5029], ["F", "4c", 0.2009, 0.2009, 0.8194], ["F", "4c", 0.2045, 0.2045, 0.1758]], "relaxed_in": "r²SCAN+U (U = 1.7 eV on Mn)", "starting_structure": "a calculated one from the Alexandria database"}, "ground_state": {"method": "r²SCAN+U", "program": "dft", "energy_above_hull_meV_per_atom": 0, "magnetic_order": "antiferromagnetic", "kind_of_order_is_decided_in_this_method": false}, "notes_on_the_results": {"notes": ["It isn't an altermagnet, since a translation takes one spin's atoms to the other's, which makes the two spins' bands the same at every k-point. Of the orders that were searched, the best altermagnet lies 0.5 meV per Mn higher. That compares the best order of each sort on the structure and k-points of the search's rougher runs, and so leaves out what each gains by relaxing.", "The remaining notes are on the crystal's structure and ground state.", "The magnetic order is undecided, since the lowest states are too close to rank with confidence.", "The gap depends on the order: in r²SCAN+U and on the same k-points, another state, with a net moment of 5.0 μB per formula unit, has a gap that is 0.23 eV narrower."]}}